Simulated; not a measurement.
{"formula": "NiI2", "space_group": "R-3m", "property": "relaxed structure and ground state", "method": {"name": "r²SCAN+D3", "program": "dft", "in_general": "The crystal is relaxed with density functional theory in a plane-wave PAW code, using r²SCAN+D3, with spin. That is r²SCAN, a meta-GGA functional, with the D3(BJ) correction for dispersion forces. DFT starts from a learned potential's guess (PET-MAD or PET-OMat) where that lies near the starting structure, and from the starting structure too where the guess goes far. A few collinear magnetic orders are tried wherever a moment survives, and the relaxation keeps the starting symmetry unless such an order lowers it. All this is at 0 K, for perfectly ordered crystals, without zero-point energy, spin–orbit coupling or a Hubbard U. D3 adds an attraction between pairs of atoms, whose strength goes by their elements and their numbers of neighbours. It is used with Becke–Johnson damping and without its three-body term. D4 has one, but its pair terms differ too, since they depend on charges and have other fitted numbers. In the binding between layers, chains or molecules, that difference outweighed the triples in about half of 38 crystals that we compared. For some elements the pairs' strength can change abruptly with the number of neighbours, which put steps of up to 75 meV per atom in the energies of their measured crystals as we scaled the cells. Such steps turned up with Cr, Mn, Fe, Co, Ni, Ge, Mo, Tc, Ru, Pd, In, Sn, W, Re, Tl and Pb, though seldom with some of them.", "caveats": ["Spin–orbit coupling, which is left out, may narrow this gap. In our tests on 207 iodides, pooled over methods from PBE and r²SCAN to hybrids and G₀W₀, it took 0.2 eV off the gap in the median, and up to 0.5."]}, "notes": ["The dispersion term of r²SCAN+D3 can change abruptly with an atom's number of neighbours. As we scaled measured crystals' cells, this put steps of up to 15 meV per atom in the energies of some with Ni. We didn't check this crystal or its elements' references for such a step. One could make its cell and energy wrong."], "caution": "Some of these results are doubtful; see the notes after them.", "values": {"volume_Å3_per_atom": 29.4, "density_g_per_cm3": 5.88, "formation_energy_eV_per_atom": -0.33, "band_gap_eV": 1.13, "least_direct_gap_eV": 1.37, "magnetic_order": "antiferromagnetic", "net_spin_moment_μB_per_formula_unit": 0.0, "largest_atomic_spin_moment_μB": 1.4}, "structure": {"cell": {"a": 3.932, "c": 19.763}, "sites": [["Ni", "3a", 0, 0, 0], ["I", "6c", 0, 0, 0.2559]], "relaxed_in": "r²SCAN+D3", "starting_structure": "a calculated one from the Materials Project", "before_relaxation": {"space_group": "R-3m", "cell": {"a": 3.955, "c": 21.024}, "sites": [["Ni", "3a", 0, 0, 0], ["I", "6c", 0, 0, 0.2605]]}}, "notes_on_the_results": {"notes": ["Relaxed NiI₂: space group R-3m, 3 atoms in the primitive cell, 29.40 Å³ per atom, 5.88 g/cm³", "Neighbours: Ni has 6 I at 2.74 Å [NiI₆ octahedron]. I has 3 Ni at 2.74 Å. The shortest Ni–Ni distance is 3.93 Å.", "The strongest bonds, judged by their lengths, form layers, and the shortest contact between those is I–I at 4.20 Å.", "Formation energy: −0.330 eV per atom, from ferromagnetic fcc Ni (space group Fm-3m) and solid I₂ (space group Cmce).", "Magnetism: antiferromagnetic, with no net moment. Spins are parallel out to 6.81 Å, and opposed in all of the Ni–Ni pairs at 6.97 Å and in none at 7.86 Å. The spins form alternating (001) layers, 6.6 Å apart. The moments within atomic spheres, whose radii are about 0.4 of each atom's shortest bond and so grow with it, are Ni ±1.40, I ±0.18 μB.", "This is the lowest state found from seven collinear starts. On the structure relaxed from parallel spins, rougher runs with fewer k-points give the states these energies in meV per Ni, by the share of Ni–Ni pairs that are opposed: this order (none at 3.93 Å, none at 6.81 Å and all at 7.03 Å), −9.2; parallel, 0; 2/3 at 3.93 Å, 1/3 at 6.81 Å and 1/3 at 7.03 Å, +5.8; 2/3 at 3.93 Å, 1/3 at 6.81 Å and 2/3 at 7.03 Å, +10.0. With each relaxed and with the full k-points, this state lies 10.2 meV per Ni below parallel spins. The list leaves out further states, from +19.8 up.", "By our own fit to the orders' energies, the couplings compete. So a non-collinear order, which this search leaves out, may be lower.", "Band gap (r²SCAN+D3): 1.13 eV, indirect. The least direct gap is 1.37 eV. That is in the zone of the magnetic cell, which is twice as large as the crystal's primitive cell and folds its bands. Spin–orbit coupling, which is left out, may narrow this gap. In our tests on 207 iodides, pooled over methods from PBE and r²SCAN to hybrids and G₀W₀, it took 0.2 eV off the gap in the median, and up to 0.5."], "on_the_method": {"caveats": ["By our own fit to the orders' energies, the couplings compete. So a non-collinear order, which this search leaves out, may be lower."]}}, "run_times": {"this_calculation": ["r²SCAN+D3 single point, 10 runs: from 1 s (3 atoms, 64 k-points, light settings) to 27 s (12 atoms, 32 k-points, spin-polarised, light settings) on 4 vCPUs, summing to 1.8 min.", "r²SCAN+D3 relaxation, 4 runs (3 atoms, spin-polarised): from 17 s (108 k-points, 5 steps) to 2.0 min (512 k-points, 5 steps) on 4 vCPUs (AMD EPYC), summing to 3.5 min.", "r²SCAN+D3 relaxation (6 atoms, 256 k-points, spin-polarised, 9 steps): 76 s on 16 vCPUs (AMD EPYC).", "r²SCAN+D3 single point with band energies, 3 runs (6 atoms, 256 k-points, spin-polarised): from 21 s (bands at 49 k-points) to 42 s (bands at 15 k-points) on 4 vCPUs (AMD EPYC), summing to 99 s.", "s-dftd3, D3 dispersion energies at several volumes (3 atoms): 1 s on 4 vCPUs (AMD EPYC).", "Together these used 48 vCPU-minutes."]}}